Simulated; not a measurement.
{"formula": "Nb4AlC3", "space_group": "P6_3/mmc", "property": "relaxed structure and ground state", "method": {"name": "PBEsol", "program": "dft", "in_general": "The crystal is relaxed with density functional theory in a plane-wave PAW code, using PBEsol, a GGA functional, with spin. DFT starts from a learned potential's guess (PET-MAD or PET-OMat) where that lies near the starting structure, and from the starting structure too where the guess goes far. A few collinear magnetic orders are tried wherever a moment survives, and the relaxation keeps the starting symmetry unless such an order lowers it. All this is at 0 K, for perfectly ordered crystals, without zero-point energy, spin–orbit coupling, a Hubbard U or long-range dispersion forces."}, "values": {"volume_Å3_per_atom": 12.72, "density_g_per_cm3": 7.09, "formation_energy_eV_per_atom": -0.637, "band_gap_eV": 0.0, "magnetic_order": "none"}, "structure": {"cell": {"a": 3.121, "c": 24.132}, "sites": [["Nb", "4e", 0, 0, 0.1568], ["Nb", "4f", "1/3", "2/3", 0.0551], ["Al", "2c", "1/3", "2/3", 0.25], ["C", "2a", 0, 0, 0], ["C", "4f", "1/3", "2/3", 0.6083]], "relaxed_in": "PBEsol", "starting_structure": "a calculated one from the Materials Project", "before_relaxation": {"space_group": "P6_3/mmc", "cell": {"a": 3.16, "c": 24.365}, "sites": [["Nb", "4e", 0, 0, 0.1572], ["Nb", "4f", "1/3", "2/3", 0.0552], ["Al", "2c", "1/3", "2/3", 0.25], ["C", "2a", 0, 0, 0], ["C", "4f", "1/3", "2/3", 0.6087]]}}, "notes_on_the_results": {"notes": ["Relaxed Nb₄AlC₃: space group P6_3/mmc, 16 atoms in the primitive cell, 12.72 Å³ per atom, 7.09 g/cm³", "Neighbours: Nb1 has 3 C at 2.15 Å, 3 Al at 2.88 Å and 9 Nb (3 at 3.05 and 6 at 3.12 Å). Nb2 has 6 C (3 at 2.21 and 3 at 2.24 Å) and 12 Nb (3 at 3.05, 6 at 3.12 and 3 at 3.21 Å) [NbC₆ octahedron]. Al has 6 Nb at 2.88 Å and 6 Al at 3.12 Å [anticuboctahedron]. C1 has 6 Nb at 2.24 Å. C2 has 6 Nb (3 at 2.15 and 3 at 2.21 Å).", "Formation energy: −0.637 eV per atom, from bcc Nb (space group Im-3m), fcc Al (space group Fm-3m) and graphite (space group P6_3/mmc).", "Magnetism: no moments. No lower state came from starting with parallel spins.", "Band gap (PBEsol): none, so it is a metal. Its electrons could fill whole bands, but these overlap the next by at least 1.53 eV. The density of states at the Fermi level, averaged over about 0.1 eV, is 0.27 per eV per atom."]}, "run_times": {"this_calculation": ["PBEsol single point, 5 runs (16 atoms): from 6 s (49 k-points, spin-polarised) to 11 s (512 k-points) on 4 vCPUs (AMD EPYC), summing to 41 s.", "PBEsol relaxation (16 atoms, 288 k-points, 5 steps): 6 s on 16 vCPUs (AMD EPYC).", "PBEsol single point with band energies (16 atoms, 338 k-points, bands at 116 k-points): 7 s on 16 vCPUs (AMD EPYC).", "Together these used 6.2 vCPU-minutes."]}}